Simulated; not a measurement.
{"formula": "Na3Mn(CO3)(PO4)", "space_group": "P2_1/m", "property": "band gap and magnetic moments under pressure", "method": {"name": "r²SCAN+U (U = 1.7 eV on Mn), from cells of slightly less and more volume with the shape and atoms relaxed, at 0 K", "program": "dft", "known_error": "In our tests of r²SCAN on nine mostly stiff crystals without moments, the gap's dE/d ln V was on average 1.0 eV from the measured one and its dE/dP 7 meV per GPa, though a soft crystal's error per GPa can be many times that, and those tests say nothing of a magnet's slopes."}, "notes": ["The remaining notes are on the crystal's structure and ground state.", "In our tests on oxides of divalent Mn or Ni, the gap in r²SCAN with a U was mostly too narrow, by up to 1.8 eV.", "r²SCAN+U can choose the wrong magnetic order, or give one to a crystal that really has none."], "caution": "Some of these results are doubtful; see the notes after them.", "values": {"gap_slope_with_pressure_meV_per_GPa": 6.2, "gap_slope_with_log_volume_eV": -0.4, "least_direct_gap_slope_with_log_volume_eV": -0.54, "log_moment_slope_with_log_volume": 0.03, "hydrostatic_bulk_modulus_GPa": 63.6}, "structure": {"cell": {"a": 5.116, "b": 6.726, "c": 8.972, "beta": 90.33}, "sites": [["Na", "2e", 0.2394, 0.25, 0.4174], ["Na", "4f", 0.247, 0.5005, 0.7579], ["Mn", "2e", 0.7771, 0.25, 0.8626], ["C", "2e", 0.7371, 0.25, 0.5611], ["P", "2e", 0.3004, 0.25, 0.0897], ["O", "2e", 0.1779, 0.25, 0.9326], ["O", "2e", 0.5301, 0.25, 0.6427], ["O", "2e", 0.6019, 0.25, 0.0728], ["O", "2e", 0.7176, 0.25, 0.4183], ["O", "2e", 0.9639, 0.25, 0.6246], ["O", "4f", 0.2186, 0.0661, 0.1813]], "relaxed_in": "r²SCAN+U (U = 1.7 eV on Mn)", "starting_structure": "a measured one from the Crystallography Open Database"}, "ground_state": {"method": "r²SCAN+U", "program": "dft", "energy_above_hull_meV_per_atom": 0, "band_gap_eV": 3.86, "magnetic_order": "antiferromagnetic"}, "notes_on_the_results": {"notes": ["With 2% less and more volume (steps of 0.02 in ln V), and the shape and atoms relaxed, in the same magnetic order, the pressure changes by +1.34 and −1.20 GPa, which is a bulk modulus of 63.6 GPa. Each 1% of volume changes a by 0.49%, b by 0.36% and c by 0.15%, and the angles too.", "The r²SCAN+U gap changes by +8 meV when squeezed and by −8 meV when stretched, so dE/d ln V is −0.40 eV and dE/dP is 6.2 meV per GPa.", "The least direct gap changes by +10 meV when squeezed and by −11 meV when stretched, so its dE/d ln V is −0.54 eV and its dE/dP is 8.5 meV per GPa.", "The integral of the spin density's size, which is 0.38 μB per atom, changes by −0.05% when squeezed and by +0.05% when stretched, so d ln m/d ln V is 0.03.", "A slope of under 1 eV in the volume is within the method's error, so even its sign is unsure."]}, "run_times": {"this_property": ["r²SCAN+U relaxation in a fixed cell, 11 runs (52 atoms, 72 k-points, spin-polarised): from 96 s (3 steps) to 2.9 min (6 steps) on 16 vCPUs (AMD EPYC), summing to 25 min.", "r²SCAN+U single point with band energies, 3 runs (52 atoms, 72 k-points, bands at 56 k-points, spin-polarised): 69 s to 2.3 min each on 16 vCPUs (AMD EPYC), summing to 5.3 min.", "Together these used 8.1 vCPU-hours."]}}